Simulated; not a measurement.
{"formula": "La2O2(O2)", "space_group": "C2/m", "property": "point defect", "of": {"defect": "F on O's site", "site": ["O", "4i", 0.1533, 0, 0.8614]}, "method": {"name": "r²SCAN supercell at one k-point, searched from several starting structures in PBEsol, corrected for its size, and set against HSE06's band edges", "program": "VASP 6.6.1, with our DFT code for the band edges and the permittivity, and pydefect 0.10.1 for the correction", "known_error": "Twenty donors' levels were 0.15 eV from measured ones on average, but the seven deeper than 0.1 eV were 0.4 off and the worst 1.4; formation energies were 0.5 eV off for Schottky and Frenkel pairs, nearly all in halides, and a like calculation of neutral oxygen vacancies was 0.8 eV off."}, "notes": ["Charges from +1 to −1 were calculated, in a supercell of 54 atoms whose images lie 9.8 Å apart. There, at one mean-value k-point, away from Γ, VASP relaxed twelve defect structures with PBEsol, and then, with r²SCAN, the best at each charge that the defect held. A relaxation stops, often at its first step in the second functional, once it is predicted to gain under 4 meV more in the first or 8 meV in the second, and that gain is counted. One that runs out of steps may have up to 50 meV left. The size correction (after Kumagai and Oba) uses a static permittivity of 14.8 to 16.6 by axis. Of two sites it is on the one that is lowest at a charge of +1, by 0.47 eV in PBEsol. Its other charges were started only there, and on another site its levels may differ.", "The remaining notes are on the crystal's structure and ground state.", "The gap in r²SCAN is typically 20 to 30% too narrow, by our tests."], "caution": "Some of these results are doubtful; see the notes after them.", "structure": {"cell": {"a": 6.811, "b": 4.126, "c": 6.684, "beta": 97.84}, "sites": [["La", "4i", 0.2009, 0, 0.2312], ["O", "4i", 0.1533, 0, 0.8614], ["O", "4i", 0.4271, 0, 0.5728]], "relaxed_in": "r²SCAN", "starting_structure": "a calculated one from the Open Quantum Materials Database"}, "values": {"host_band_gap_eV": 5.28, "stable_charges": [-1], "further_charges_may_be_stable": true, "transition_levels": [], "formation_energy_with_fermi_level_at_valence_band_top_eV": {"-1": 2.99}, "formation_energy_with_fermi_level_in_mid_gap_eV": 0.36, "growth_for_these_energies": {"chemical_potentials_from_elements_at_0_K_eV": {"F": -3.48, "O": -0.43}, "in_equilibrium_with": ["solid La₂O₃ from the Materials Project", "solid LaOF from the Materials Project"]}}, "ground_state": {"method": "r²SCAN", "program": "our DFT code", "energy_above_hull_meV_per_atom": 0, "magnetic_order": "none"}, "notes_on_the_results": {"notes": ["Aligned by the mean electrostatic potential, HSE06's valence-band top lies 0.82 eV below r²SCAN's, and its conduction-band bottom 0.51 eV above r²SCAN's, whose gap is 3.95 eV with the supercell's settings. Unless it is said below, a deep level stays put while those edges move, so its depth changes by that edge's shift.", "At a charge of +1, it has 4 La at 2.50 to 2.59 Å and 6 O at 2.76 to 3.00 Å, where O had 4 La at 2.41 to 2.45 Å and 6 O at 2.86 to 3.09 Å. At a charge of −1, it has 4 La at 2.39 to 2.60 Å and 4 O at 2.58 to 2.90 Å, where O had 4 La at 2.41 to 2.45 Å and 3 O at 2.86 to 2.96 Å, and lies 0.3 Å off the site.", "By these energies the crystal can't form from O₂ at 1000 K and 1 bar (−1.10 eV for O), so the growth that needs the least of that gas is taken, whether or not it is the best.", "The following capture's numbers are only for information, and aren't settled, since the energy of one of its two charges isn't. At a charge of 0 the defect can capture an electron from the conduction-band bottom, which frees 3.50 eV. The atoms then move, by 3.5 amu^½ Å in mass-weighted distance, and give 1.40 eV to phonons, so the emission peaks at 2.09 eV. Of that relaxation, 0.34 eV is the correction for the cell's size, mostly for the ions' polarisation beyond it. The motion and its forces are only those within the cell. By the forces that set off that motion, the phonons' mean energy is 54 meV, and so the Huang–Rhys factor is 26. That makes the band 0.65 eV wide at half its height in the cold, and 0.73 eV at 300 K. The two states' parabolas cross 0.78 eV up, which is the classical barrier to capture without light. Any error in HSE06's gap passes into these energies. This capture is at the level (0/−1), 1.78 eV above the valence-band top and 3.50 eV below the conduction-band bottom. That isn't among the levels above, since the state at a charge of 0 misses being stable by 0.13 eV where it comes nearest. In that state the hole traps itself. It is shared by two O, which close from 2.58 to 2.21 Å and hold 44% and 37% of its orbital.", "Much of the conduction-band bottom lies on La, whose 4f levels r²SCAN misplaces, so the defect's levels are less sure than usual.", "At a charge of +1, but for the move of the valence-band top to HSE06's, holes are bound hardly more deeply than in the perfect crystal, if at all, and may lie on the host. So that charge isn't counted. Whether a charge more positive than −1 is stable isn't known, since that turns on an energy that this method can't give.", "These numbers aren't settled, and are only for information. With the Fermi level at the valence-band top, the formation energy came out at −0.83 eV at a charge of +1 and 1.21 eV at 0. Counted from the valence-band top, the runs put the level (+1/−1) at 1.91 eV.", "With the Fermi level less than 2.28 eV below the conduction-band bottom its energy is below zero, so it would form until it had pushed the Fermi level back.", "Only the nearest neighbours are listed, so longer bonds may be left out. HSE06 often makes so wide a gap too narrow, by a few tenths of an eV or, in the widest, by over 2 eV, so levels may lie further from one edge or both than is given, and one just inside the true gap may be missed. The edges' error also passes into the formation energies of charged states, and of those with a shallow or localised carrier."]}, "run_times": {"this_property": ["Our DFT code, r²SCAN single point (6 atoms, 108 k-points): 2 s on 4 vCPUs (AMD EPYC 9R45).", "Our DFT code, HSE06 single point with band energies (6 atoms, 64 k-points, bands at 7 k-points): 46 s on 16 vCPUs (AMD EPYC).", "Our DFT code, r²SCAN single point with band energies (6 atoms, 243 k-points, bands at 4 k-points): 5 s on 4 vCPUs (AMD EPYC 9R45).", "Our DFT code, r²SCAN DFPT Γ-point phonons, permittivity and Born charges with their ground state (6 atoms, 108 k-points, further k-points of its own for the field's response): 23 s on 4 vCPUs (Intel Xeon 6975P-C).", "pydefect, finite-size charge corrections, 23 runs: 2 to 3 s each on 4 vCPUs (AMD EPYC), summing to 66 s.", "Its runs, timed or not, include those on the perfect crystal, and any on an element, but not those behind its hull of competing phases."]}}